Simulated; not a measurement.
{"formula": "Tl2HfW3O12", "space_group": "R-3m", "property": "orbital make-up of the electronic states", "method": {"name": "r²SCAN, with Löwdin's projections of the states", "program": "our DFT code", "known_error": "In our tests on 61 crystals, our DFT code and VASP agreed within 0.05 eV on a centre and 1 point on a share nine times in ten, but another choice of orbitals often changes a share by 10 to 60% of itself, and typically moves a centre by 0.1 eV, or by 0.3 for an early metal's d and 0.7 for a metal's p."}, "notes": ["Our DFT code projects the states on free atoms' orbitals, made orthogonal by Löwdin's method, and our own script averages over energy, so counts and shares are approximate.", "A shell's centre is the mean energy of the middle 80% of its filled states, over all its element's atoms, and its marks are the means around their 10% and 90% points. Its count includes its share of the bonds, so a formally empty shell has one too.", "What a shell has below the lowest energy that is counted, as in the 2s bands of N, O and F, is left out, so its count can be short.", "Energies are from the valence-band top, and states are counted down to −12 eV, or −17 for Tl 6s. A shell may have gaps between its marks, so its centre is a mean and needn't be a level. Weight in a distant band can pull a mark far out, and the centre too.", "The shares of the highest filled and the lowest empty state are means over any states that are degenerate with them. Those within 0.3 eV can differ, since a flatter band nearby can outweigh that state.", "The rest of the states lies in shells that aren't named, such as most elements' outer s, or in no orbital, as between the atoms. Most metals' empty p shells aren't projected on, so their neighbours' counts and shares take in part of that weight.", "These states are calculated without spin–orbit coupling, which would split Hf 5d, Tl 6p and W 5d.", "The remaining notes are on the crystal's structure and ground state.", "In a wide-gap oxide of Ti, V, Nb, Ta, Mo or W, the gap in r²SCAN is typically 0 to 15% below the measured edge of absorption, by our tests.", "With spin–orbit coupling a gap in r²SCAN is usually too narrow, so it needn't be nearer the real one than the gap without."], "structure": {"cell": {"a": 7.309, "c": 18.26}, "sites": [["Tl", "6c", 0, 0, 0.3408], ["Hf", "3a", 0, 0, 0], ["W", "9d", 0.5, 0, 0.5], ["O", "18h", 0.1214, 0.8786, 0.1843], ["O", "18h", 0.1327, 0.8673, 0.9338]], "relaxed_in": "r²SCAN", "starting_structure": "a calculated one from the Alexandria database"}, "values": {"filled_shells": {"Tl 6s": {"electrons_per_atom": 1.9, "centre_eV": -2.68, "lower_mark_eV": -4.6, "upper_mark_eV": -0.7}, "Tl 6p": {"electrons_per_atom": 0.4, "centre_eV": -2.3, "lower_mark_eV": -4.7, "upper_mark_eV": -0.6}, "Hf 5d": {"electrons_per_atom": 1.7, "centre_eV": -2.84, "lower_mark_eV": -4.9, "upper_mark_eV": -0.9}, "W 5d": {"electrons_per_atom": 3.0, "centre_eV": -4.13, "lower_mark_eV": -6.0, "upper_mark_eV": -2.0}, "O 2p": {"electrons_per_atom": 4.9, "centre_eV": -2.22, "lower_mark_eV": -5.1, "upper_mark_eV": -0.4}}, "shares_within_0.3_eV_of_the_valence_band_top_percent": {"O 2p": 94, "Tl 6s": 3, "W 5d": 1, "Hf 5d": 1, "Tl 6p": 1, "the rest": 2}, "shares_within_0.3_eV_of_the_conduction_band_bottom_percent": {"W 5d": 69, "O 2p": 27, "Tl 6p": 1, "the rest": 2}, "shares_of_the_highest_filled_state_percent": {"O 2p": 96, "Tl 6s": 2, "the rest": 1}, "shares_of_the_lowest_empty_state_percent": {"W 5d": 70, "O 2p": 23, "Tl 6p": 4, "the rest": 3}}, "ground_state": {"method": "r²SCAN", "program": "our DFT code", "energy_above_hull_meV_per_atom": 22, "magnetic_order": "none"}, "run_times": {"this_property": ["Our DFT code, r²SCAN single point with density of states (18 atoms, 5×5×5 k-mesh, 10×10×10 k-mesh for the density of states): 33 s on 16 vCPUs (Intel Xeon)."]}}